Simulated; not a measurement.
{"formula": "CaCuScTe3", "space_group": "P2_1/m", "property": "band gap under pressure", "method": {"name": "r²SCAN+rVV10, from cells of slightly less and more volume with the shape and atoms relaxed, at 0 K", "program": "dft", "known_error": "In our tests of r²SCAN on nine mostly stiff crystals without moments, the gap's dE/d ln V was on average 1.0 eV from the measured one and its dE/dP 7 meV per GPa, though a soft crystal's error per GPa can be many times that."}, "notes": ["The slopes leave out spin–orbit coupling, which can change them.", "The remaining notes are on the crystal's structure and ground state.", "r²SCAN+rVV10 puts Cu's and Ag's filled d levels too high, so such a compound's gap is typically 0.6 to 1.1 eV too narrow, and can close.", "With spin–orbit coupling a gap in r²SCAN+rVV10 is usually too narrow, so it needn't be nearer the real one than the gap without."], "caution": "Some of these results are doubtful; see the notes after them.", "values": {"gap_slope_with_pressure_meV_per_GPa": -32.7, "gap_slope_with_log_volume_eV": 1.45, "least_direct_gap_slope_with_log_volume_eV": 0.76, "hydrostatic_bulk_modulus_GPa": 44.4}, "structure": {"cell": {"a": 8.273, "b": 4.133, "c": 9.711, "beta": 103.53}, "sites": [["Ca", "2e", 0.2006, 0.25, 0.2726], ["Cu", "2e", 0.0729, 0.25, 0.5797], ["Sc", "2e", 0.6774, 0.25, 0.1672], ["Te", "2e", 0.0851, 0.25, 0.8542], ["Te", "2e", 0.5767, 0.25, 0.851], ["Te", "2e", 0.7453, 0.25, 0.4716]], "relaxed_in": "r²SCAN+rVV10", "starting_structure": "a calculated one from the Alexandria database"}, "ground_state": {"method": "r²SCAN+rVV10", "program": "dft", "energy_above_hull_meV_per_atom": 10, "band_gap_eV": 0.36, "band_gap_with_spin_orbit_eV": 0.25, "magnetic_order": "none"}, "notes_on_the_results": {"notes": ["With 1% less and more volume (steps of 0.01 in ln V), and the shape and atoms relaxed, the pressure changes by +0.45 and −0.44 GPa, which is a bulk modulus of 44.4 GPa. Each 1% of volume changes a by 0.48%, b by 0.23% and c by 0.28%, and the angles too.", "The r²SCAN+rVV10 gap changes by −15 meV when squeezed and by +14 meV when stretched, so dE/d ln V is 1.45 eV and dE/dP is −32.7 meV per GPa.", "The least direct gap changes by −8 meV when squeezed and by +7 meV when stretched, so its dE/d ln V is 0.76 eV and its dE/dP is −17.1 meV per GPa.", "A slope of under 1 eV in the volume is within the method's error, so even its sign is unsure."]}, "run_times": {"this_property": ["r²SCAN+rVV10 relaxation in a fixed cell, 7 runs (12 atoms, 120 k-points): from 13 s (1 step) to 28 s (5 steps) on 16 vCPUs (AMD EPYC), summing to 2.5 min.", "r²SCAN+rVV10 single point with band energies, 3 runs (12 atoms, bands at 57 k-points): from 13 s (80 k-points) to 13 s (84 k-points) on 16 vCPUs (AMD EPYC), summing to 39 s.", "Together these used 50 vCPU-minutes."]}}